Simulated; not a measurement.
{"formula": "Y2Mn2Ga2C", "space_group": "C2/m", "property": "magnetic ground state among collinear orders", "method": {"name": "r²SCAN", "program": "dft", "known_error": "On metals of V to Ni other than oxides and halides in our tests, it told rightly whether a magnet has a net moment or is an antiferromagnet in 82 of 96, made strong magnets' net moments 14% too large on average, and gave moments to 13 of 22 that have no magnetic order. Its competing phases and elements may have used any of our builds. Put on one zero, their energies agreed within 0.13 meV per atom in nine of ten, but about one magnetic run in fifty ended in another state."}, "notes": ["The moments are spins alone, and a site's is that within a sphere whose radius is about 0.4 of its atom's shortest bond.", "Plain r²SCAN's moments in the antiferromagnetic metals that we tested were about right where the measured ones are large, but 1 to 2 μB too high where those are about 2 μB or less. Plain r²SCAN also gives moments, small or large, to many metals that have no magnetic order."], "caution": "Some of these results are doubtful; see the notes after them.", "structure": {"cell": {"a": 11.254, "b": 3.629, "c": 7.428, "beta": 125.57}, "sites": [["Y", "4i", 0.4326, 0, 0.7236], ["Mn", "4i", 0.1951, 0, 0.0675], ["Ga", "4i", 0.1355, 0, 0.659], ["C", "2a", 0, 0, 0]], "relaxed_in": "r²SCAN", "starting_structure": "a calculated one from the Alexandria database"}, "values": {"magnetic_order": "antiferromagnetic", "kind_of_order_is_decided_in_this_method": true, "net_moment_μB_per_formula_unit": 0.0, "site_moments_μB": {"Mn": [2.94, -2.94]}, "list_of_orders": [{"order": "the ground state's order (spins opposed in all of the Mn–Mn pairs at 2.70 Å, all at 3.89 Å and all at 6.07 Å)", "energy_meV_per_magnetic_atom": -295}, {"order": "spins opposed in all of the Mn–Mn pairs at 2.70 Å, all at 3.89 Å and none at 6.07 Å", "energy_meV_per_magnetic_atom": -248}, {"order": "spins opposed in half of the Mn–Mn pairs at 2.70 Å, all at 3.89 Å and half at 6.07 Å", "energy_meV_per_magnetic_atom": -150}, {"order": "spins opposed in all of the Mn–Mn pairs at 2.70 Å, none at 3.89 Å and all at 6.07 Å", "energy_meV_per_magnetic_atom": -146}, {"order": "parallel spins", "energy_meV_per_magnetic_atom": 0}]}, "ground_state": {"method": "r²SCAN", "program": "dft", "energy_above_hull_meV_per_atom": 0}, "notes_on_the_results": {"notes": ["By their coarse meshes of k-points, the list's energies can be several meV off.", "Spins are opposed in all of the Mn–Mn pairs at 2.70 Å and in none at 3.63 Å. The spins form alternating (1 0 −1) layers, 1.9 Å apart.", "This is the lowest state found from 21 collinear starts. The list's distances and energies, per Mn, are from rougher runs with fewer k-points, on one structure close to the final one. With the two compared states relaxed and with the full k-points, this state lies 232 meV per Mn below parallel spins. The list leaves out further states, from −101 up."]}}